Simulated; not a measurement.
{"formula": "C7H16N6O3", "space_group": "P-1", "property": "spin–orbit splittings at the band edges", "method": {"name": "r²SCAN with spin–orbit coupling", "program": "dft", "known_error": "In our tests on 11 semiconductors with no atom heavier than tellurium, r²SCAN's split-off energies were typically 5% under the measured ones (in Carrier and Wei, arXiv:cond-mat/0403409), while its gaps are usually too narrow, and its spin splittings have had only one test against measurement (Sakano et al., arXiv:1205.3005)."}, "notes": ["The bands, and so the gap, were made self-consistent with spin–orbit coupling, with no atom moved.", "The crystal has an inversion, which with time reversal keeps every level twofold, so no band's spins are split.", "Coordinates of k are in the reciprocal axes of the conventional cell.", "The remaining notes are on the crystal's structure and ground state.", "In a crystal of molecules, the gap in r²SCAN+rVV10 was typically 35 to 45% narrower than by G₀W₀ in our tests."], "structure": {"cell": {"a": 7.177, "b": 7.561, "c": 11.086, "alpha": 103.5, "beta": 100.42, "gamma": 111.55}, "sites": [["C", "2i", 0.0641, 0.0814, 0.3032], ["C", "2i", 0.0695, 0.9489, 0.8214], ["C", "2i", 0.1146, 0.811, 0.8738], ["C", "2i", 0.1855, 0.1359, 0.9216], ["C", "2i", 0.2068, 0.7644, 0.4461], ["C", "2i", 0.3161, 0.7741, 0.5773], ["C", "2i", 0.4335, 0.2494, 0.1405], ["H", "2i", 0.0569, 0.6507, 0.8287], ["H", "2i", 0.095, 0.3212, 0.8553], ["H", "2i", 0.1572, 0.3888, 0.371], ["H", "2i", 0.2052, 0.6646, 0.6091], ["H", "2i", 0.245, 0.0551, 0.5188], ["H", "2i", 0.2516, 0.2917, 0.4824], ["H", "2i", 0.2331, 0.6743, 0.2118], ["H", "2i", 0.2491, 0.4294, 1.0148], ["H", "2i", 0.2148, 0.2427, 0.686], ["H", "2i", 0.305, 0.7722, 0.1071], ["H", "2i", 0.3518, 0.3019, 0.2042], ["H", "2i", 0.377, 0.9231, 0.6492], ["H", "2i", 0.4445, 0.731, 0.5712], ["H", "2i", 0.453, 0.2925, 0.728], ["H", "2i", 0.4585, 0.6225, 0.8789], ["H", "2i", 0.5213, 0.1809, 0.1867], ["O", "2i", 0.1363, 0.6089, 0.3496], ["O", "2i", 0.3239, 0.6827, 0.1557], ["O", "2i", 0.3401, 0.279, 0.6563], ["N", "2i", 0.0659, 0.9151, 0.3197], ["N", "2i", 0.1728, 0.2682, 0.3903], ["N", "2i", 0.1856, 0.9297, 0.4369], ["N", "2i", 0.2072, 0.3235, 0.9266], ["N", "2i", 0.2459, 0.9007, 0.993], ["N", "2i", 0.2889, 0.0999, 0.02]], "relaxed_in": "r²SCAN+rVV10", "starting_structure": "a measured one from the Crystallography Open Database"}, "values": {"r²SCAN_gap_without_the_coupling_eV": 3.2, "r²SCAN_gap_with_the_coupling_eV": 3.21, "valence_top_at": "near k = (−0.33, 0.33, 0.46)", "conduction_bottom_at": "Γ", "valence_spin_splitting_meV": 0, "valence_spin_splitting_coefficient_α_eV_Å": 0, "conduction_spin_splitting_meV": 0, "conduction_spin_splitting_coefficient_α_eV_Å": 0}, "ground_state": {"method": "r²SCAN+rVV10", "program": "dft", "energy_above_hull_meV_per_atom": 155, "magnetic_order": "none"}, "notes_on_the_results": {"notes": ["Without the coupling, neither edge is a threefold level that lies clear of the other bands, so no split-off energy is given.", "The remaining notes are on the crystal's structure and ground state.", "Its volume ends 8% smaller than in the measured structure from which it began. The calculation leaves out thermal and zero-point expansion."]}, "run_times": {"this_property": ["r²SCAN single point, 2 runs (64 atoms): 7 s (18 k-points) and 24 s (90 k-points) on 16 vCPUs (Intel Xeon).", "r²SCAN single point with band energies, 2 runs (64 atoms, 18 k-points): 24 s (bands at 38 k-points) and 39 s (bands at 93 k-points) on 16 vCPUs (Intel Xeon).", "r²SCAN+SOC single point with band energies (64 atoms, 18 k-points, with a search for the band edges over many further k-points): 32 s on 16 vCPUs (Intel Xeon).", "Together these used 34 vCPU-minutes."]}}